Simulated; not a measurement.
{"material": "amorphous Al₀.₆Sc₀.₄O₁.₅ on GaN", "family": "amorphous insulators on GaN and silicon carbide", "design": {"channel": "GaN", "host": "Al", "guest": "Sc", "share": 0.4, "nitrogen": 0}, "what": "one cell of amorphous Al₀.₆Sc₀.₄O₁.₅", "formula": "Al29Sc19O72", "method": "Quenched from the melt with the learned potential PET-MAD, which also gave the vibrations, and relaxed with its cell in r²SCAN (our DFT code). The gap with vibrations is from one snapshot, so its difference from the gap at rest is noisy. A gap is at Γ. It passes over one filled level for every 20 anions, and up to as many empty ones that are spread over fewer than ten atoms. Our DFT code is version 0.2.0, and VASP is version 6.6.1, in our patched build r10. PET-MAD gives forces in two ways, as the gradient of its energy and by a quicker direct prediction, which needn't agree with it. This cell was quenched with the gradient, and the glasses in the method's own check against measurements with the direct forces. The optical permittivity is from r²SCAN in VASP.", "check_against_measurements": {"summary": "Barriers for holes were compared with 18 photoemission values from three groups, mostly of simple oxides on GaN. A change of insulator within one group's values was 0.63 eV off, against 1.03 eV for predicting no change, but among the metal oxides alone it was hardly better than predicting no change. Barriers for electrons failed the same check (1.6 eV off, no better than no change), and oxynitrides, the interface's own dipole and the other properties are unchecked.", "properties": {"barrier for holes": {"bar": "missed, with an error in a change of 0.63 eV, where 0.5 was allowed and predicting no change gives 1.03", "least_change_taken_as_resolved": "0.65 eV"}}, "failed": {"barrier for electrons": "an error in a change of 1.63 eV, against a bar of 0.50 and 1.60 for predicting no change"}}, "known_limit": "Against 12 measured cases on GaN and SiC, ten of this method's conduction edges were within about 0.8 eV, as often high as low. MgO's was about 3 eV too low, and that of an oxide of Al and Ti 1.5 eV too high. So a change in the barrier for electrons between insulators was no better than predicting none.", "caveats": ["By our own rule, a cell is partly crystallised if its cations' strongest Bragg peak is over half a perfect crystal's. Glassy ones have 0.15 to 0.4 of it, and some lie between.", "The hybrid's gaps of these glasses can miss those of real films by about 2 eV either way. Silica's is 9.9 eV against a measured 8.9 (Afanas'ev and Stesmans, 2000), and MgO's barriers on GaN are 2.3 eV for holes and 0.1 for electrons, against a measured 1.2 and 2.8 (Supardan and colleagues, 2019)."], "quench_ps": 13.8, "partly_crystallised": false, "density_g_cm3": 3.277, "optical_permittivity_zz": 3.328, "gap_ev": {"r2scan": 4.502, "hse06": 5.635, "dielectric_dependent_pbe0": 6.879, "dielectric_dependent_pbe0_with_vibrations": 6.473}, "cations": {"Al": {"anions_around": 4.345, "median_bond_angstrom": 1.788}, "Sc": {"anions_around": 5.842, "median_bond_angstrom": 2.112}}, "largest_force_left_ev_angstrom": 0.039, "structure_from_learned_potential": {"lattice_angstrom": [[11.236, 0.0, 0.0], [0.0, 11.236, 0.0], [0.0, 0.0, 11.236]], "sites_fractional": [["O", 0.8255, 0.4554, 0.1524], ["Al", 0.0397, 0.0483, 0.0679], ["O", 0.4775, 0.3507, 0.2275], ["O", 0.1854, 0.8018, 0.2665], ["Al", 0.7235, 0.6942, 0.3746], ["O", 0.1423, 0.1102, 0.1696], ["Al", 0.2805, 0.6832, 0.2428], ["Sc", 0.1843, 0.3667, 0.9031], ["O", 0.4663, 0.0082, 0.8807], ["Al", 0.8475, 0.9511, 0.4095], ["O", 0.041, 0.4577, 0.7122], ["O", 0.36, 0.0439, 0.6613], ["O", 0.6511, 0.9057, 0.6434], ["Sc", 0.0224, 0.6147, 0.8275], ["O", 0.5693, 0.154, 0.3907], ["O", 0.591, 0.4344, 0.7799], ["O", 0.137, 0.9203, 0.0638], ["O", 0.9019, 0.5185, 0.9112], ["Al", 0.4366, 0.0627, 0.3934], ["Al", 0.4864, 0.1248, 0.0082], ["O", 0.2381, 0.31, 0.2919], ["O", 0.7905, 0.2594, 0.4476], ["O", 0.195, 0.6323, 0.6571], ["O", 0.5308, 0.2306, 0.9008], ["O", 0.1984, 0.9868, 0.8167], ["Al", 0.7125, 0.1689, 0.343], ["Sc", 0.6485, 0.5433, 0.6226], ["O", 0.0212, 0.784, 0.8874], ["Al", 0.1047, 0.9978, 0.4585], ["Al", 0.766, 0.0345, 0.1312], ["O", 0.3019, 0.4586, 0.7713], ["Al", 0.1887, 0.4724, 0.6597], ["O", 0.111, 0.0991, 0.5919], ["Al", 0.3447, 0.9372, 0.7899], ["Sc", 0.8733, 0.3778, 0.3149], ["O", 0.8777, 0.9121, 0.7092], ["O", 0.9778, 0.3858, 0.4577], ["Al", 0.2454, 0.4427, 0.3827], ["O", 0.9628, 0.6867, 0.6604], ["Sc", 0.4798, 0.3187, 0.412], ["O", 0.9967, 0.3124, 0.214], ["O", 0.8406, 0.0523, 0.5293], ["O", 0.7316, 0.2722, 0.2252], ["Sc", 0.6345, 0.4326, 0.1805], ["O", 0.0266, 0.6045, 0.1323], ["Sc", 0.0731, 0.119, 0.7733], ["O", 0.7997, 0.4126, 0.6524], ["Al", 0.3141, 0.9254, 0.5483], ["O", 0.7036, 0.6671, 0.7415], ["Al", 0.6131, 0.9471, 0.9303], ["Al", 0.1437, 0.8769, 0.9147], ["O", 0.1661, 0.864, 0.5614], ["O", 0.4183, 0.7176, 0.3063], ["O", 0.3638, 0.1922, 0.4508], ["O", 0.6015, 0.8005, 0.964], ["Al", 0.3747, 0.7327, 0.9966], ["Al", 0.4469, 0.4235, 0.7167], ["O", 0.3937, 0.845, 0.1025], ["O", 0.7729, 0.8241, 0.455], ["O", 0.0455, 0.1371, 0.3876], ["O", 0.9954, 0.9033, 0.3843], ["O", 0.1441, 0.5393, 0.931], ["Al", 0.537, 0.8336, 0.5723], ["Sc", 0.3542, 0.6573, 0.7491], ["O", 0.8414, 0.7103, 0.2593], ["O", 0.3987, 0.8239, 0.6688], ["O", 0.247, 0.3941, 0.071], ["Sc", 0.2679, 0.2065, 0.6017], ["Sc", 0.8788, 0.9043, 0.8864], ["O", 0.1969, 0.2448, 0.7666], ["Al", 0.629, 0.3538, 0.9079], ["Al", 0.7129, 0.2978, 0.5829], ["Al", 0.8889, 0.567, 0.0629], ["O", 0.3696, 0.1713, 0.0906], ["O", 0.4285, 0.2779, 0.6663], ["O", 0.3959, 0.4886, 0.4085], ["O", 0.4635, 0.564, 0.6467], ["O", 0.2563, 0.9966, 0.4081], ["O", 0.2892, 0.8019, 0.8801], ["O", 0.7688, 0.6621, 0.0337], ["Al", 0.1073, 0.2205, 0.2727], ["Sc", 0.0221, 0.724, 0.2962], ["O", 0.8128, 0.8985, 0.0703], ["Al", 0.7515, 0.7722, 0.14], ["Sc", 0.5116, 0.143, 0.7364], ["O", 0.4504, 0.6375, 0.8979], ["O", 0.2175, 0.3898, 0.5317], ["O", 0.7829, 0.5989, 0.4983], ["Sc", 0.8889, 0.2898, 0.064], ["O", 0.7246, 0.0064, 0.8416], ["O", 0.6275, 0.5659, 0.3087], ["O", 0.9999, 0.0264, 0.9158], ["O", 0.7702, 0.0314, 0.291], ["O", 0.4329, 0.9888, 0.2571], ["O", 0.2886, 0.643, 0.0919], ["O", 0.9276, 0.2063, 0.7068], ["O", 0.4595, 0.9296, 0.4788], ["Al", 0.3389, 0.3052, 0.163], ["Al", 0.0946, 0.726, 0.577], ["Al", 0.1697, 0.5385, 0.0911], ["Sc", 0.8003, 0.7732, 0.6288], ["O", 0.7745, 0.3024, 0.9231], ["O", 0.0204, 0.2916, 0.9363], ["O", 0.6351, 0.8026, 0.2397], ["O", 0.6049, 0.4663, 0.0138], ["O", 0.6191, 0.0487, 0.0604], ["O", 0.6712, 0.1657, 0.6605], ["O", 0.2012, 0.5519, 0.2784], ["Al", 0.4877, 0.8449, 0.2285], ["Al", 0.7597, 0.0226, 0.6747], ["O", 0.0438, 0.6448, 0.452], ["O", 0.5738, 0.6984, 0.4939], ["Al", 0.4953, 0.6069, 0.3878], ["Sc", 0.9324, 0.5223, 0.5594], ["Sc", 0.6327, 0.6339, 0.9086], ["Sc", 0.9013, 0.3571, 0.8038], ["Sc", 0.9569, 0.2035, 0.5296], ["Sc", 0.2552, 0.9588, 0.2025], ["O", 0.5989, 0.388, 0.5259], ["O", 0.8975, 0.1146, 0.1021]]}, "structure_after_r2scan": {"lattice_angstrom": [[11.28, -0.131, -0.081], [-0.131, 11.214, 0.081], [-0.081, 0.081, 11.175]], "sites_fractional": [["O", 0.8269, 0.4602, 0.1542], ["Al", 0.0351, 0.0457, 0.0688], ["O", 0.4798, 0.3503, 0.2225], ["O", 0.1869, 0.8007, 0.2693], ["Al", 0.7246, 0.6975, 0.3646], ["O", 0.1401, 0.1095, 0.1689], ["Al", 0.2765, 0.6811, 0.2468], ["Sc", 0.184, 0.3661, 0.9028], ["O", 0.4671, 0.0022, 0.8849], ["Al", 0.8487, 0.9545, 0.4079], ["O", 0.0401, 0.4575, 0.7122], ["O", 0.3583, 0.0419, 0.6652], ["O", 0.6529, 0.9014, 0.6387], ["Sc", 0.0243, 0.6129, 0.8285], ["O", 0.5682, 0.1536, 0.3852], ["O", 0.5895, 0.4372, 0.7827], ["O", 0.1311, 0.9177, 0.0678], ["O", 0.9092, 0.5105, 0.9166], ["Al", 0.4344, 0.0629, 0.3936], ["Al", 0.4866, 0.1207, 0.0133], ["O", 0.2437, 0.3042, 0.2925], ["O", 0.7897, 0.2603, 0.4474], ["O", 0.1954, 0.6296, 0.6482], ["O", 0.5332, 0.2278, 0.9059], ["O", 0.1996, 0.9918, 0.825], ["Al", 0.7112, 0.1697, 0.3416], ["Sc", 0.6463, 0.5435, 0.6211], ["O", 0.0173, 0.7806, 0.8882], ["Al", 0.1052, 0.0012, 0.459], ["Al", 0.7696, 0.0386, 0.1316], ["O", 0.3006, 0.4596, 0.771], ["Al", 0.1861, 0.4694, 0.6574], ["O", 0.1098, 0.0983, 0.5942], ["Al", 0.3403, 0.9356, 0.7934], ["Sc", 0.8777, 0.3775, 0.3122], ["O", 0.8754, 0.9113, 0.712], ["O", 0.9759, 0.3889, 0.46], ["Al", 0.2494, 0.4366, 0.3829], ["O", 0.9641, 0.6868, 0.6583], ["Sc", 0.4832, 0.318, 0.4085], ["O", 0.0024, 0.3176, 0.2125], ["O", 0.8408, 0.0518, 0.5295], ["O", 0.7331, 0.2739, 0.2235], ["Sc", 0.6377, 0.4339, 0.1808], ["O", 0.0315, 0.6072, 0.1321], ["Sc", 0.0709, 0.1183, 0.776], ["O", 0.7981, 0.4132, 0.6534], ["Al", 0.3135, 0.9265, 0.5499], ["O", 0.7049, 0.6667, 0.7423], ["Al", 0.6136, 0.946, 0.9363], ["Al", 0.1376, 0.8782, 0.9171], ["O", 0.1654, 0.8653, 0.5616], ["O", 0.4169, 0.7179, 0.3053], ["O", 0.3705, 0.1921, 0.4582], ["O", 0.6199, 0.8013, 0.9872], ["Al", 0.3669, 0.7341, 0.997], ["Al", 0.4448, 0.4232, 0.7199], ["O", 0.3955, 0.8491, 0.0967], ["O", 0.7759, 0.8239, 0.4495], ["O", 0.046, 0.1409, 0.3882], ["O", 0.9953, 0.9086, 0.381], ["O", 0.1481, 0.5391, 0.9312], ["Al", 0.5335, 0.8312, 0.5727], ["Sc", 0.3525, 0.6553, 0.748], ["O", 0.8372, 0.7114, 0.2475], ["O", 0.3977, 0.8229, 0.6717], ["O", 0.2468, 0.3918, 0.0721], ["Sc", 0.2688, 0.2059, 0.6053], ["Sc", 0.874, 0.8944, 0.8893], ["O", 0.1939, 0.2477, 0.7651], ["Al", 0.6305, 0.3539, 0.9094], ["Al", 0.7136, 0.2968, 0.5816], ["Al", 0.8931, 0.5718, 0.0636], ["O", 0.3681, 0.1672, 0.0905], ["O", 0.4276, 0.2757, 0.6778], ["O", 0.3991, 0.4849, 0.408], ["O", 0.4625, 0.5643, 0.6489], ["O", 0.2561, 0.0016, 0.4085], ["O", 0.2789, 0.7991, 0.8792], ["O", 0.782, 0.6684, 0.0192], ["Al", 0.1084, 0.2202, 0.2697], ["Sc", 0.0159, 0.733, 0.2901], ["O", 0.8196, 0.905, 0.0743], ["Al", 0.7388, 0.7757, 0.1228], ["Sc", 0.5139, 0.1404, 0.7404], ["O", 0.4535, 0.6522, 0.8992], ["O", 0.217, 0.3855, 0.5321], ["O", 0.7794, 0.6014, 0.4969], ["Sc", 0.8937, 0.296, 0.061], ["O", 0.721, 0.002, 0.8409], ["O", 0.6256, 0.5667, 0.3075], ["O", 0.9968, 0.0201, 0.9165], ["O", 0.7714, 0.0359, 0.2911], ["O", 0.4316, 0.9869, 0.258], ["O", 0.288, 0.6425, 0.0956], ["O", 0.9263, 0.2045, 0.7061], ["O", 0.4567, 0.9305, 0.4816], ["Al", 0.3404, 0.3019, 0.1614], ["Al", 0.0938, 0.7254, 0.5724], ["Al", 0.17, 0.5352, 0.094], ["Sc", 0.8001, 0.7735, 0.6251], ["O", 0.7741, 0.3027, 0.9225], ["O", 0.0219, 0.2864, 0.9335], ["O", 0.634, 0.8009, 0.2383], ["O", 0.6107, 0.4696, 0.0121], ["O", 0.6212, 0.0485, 0.0637], ["O", 0.6708, 0.1635, 0.6599], ["O", 0.2027, 0.5448, 0.2793], ["Al", 0.4873, 0.8457, 0.2261], ["Al", 0.7587, 0.0207, 0.6751], ["O", 0.0373, 0.6497, 0.4458], ["O", 0.5706, 0.6983, 0.4951], ["Al", 0.4955, 0.6075, 0.3855], ["Sc", 0.9283, 0.5249, 0.558], ["Sc", 0.6345, 0.6326, 0.9077], ["Sc", 0.901, 0.3544, 0.8016], ["Sc", 0.9575, 0.2042, 0.5295], ["Sc", 0.2544, 0.9603, 0.2023], ["O", 0.5985, 0.3855, 0.528], ["O", 0.8999, 0.1209, 0.1009]]}, "run_times": ["r²SCAN and HSE06 on the channel's crystal in our DFT code (4 atoms): 11 s on 16 vCPUs (Intel Xeon).", "melt and quench of the insulator on the channel with PET-MAD, 10 runs (302 atoms): 946 to 1,698 s each on 16 vCPUs (AMD EPYC, Intel Xeon).", "r²SCAN relaxation of the stack in our DFT code, 10 runs (392 atoms): 336 to 787 s each on 16 vCPUs (AMD EPYC, Intel Xeon).", "melt, quench and vibrations of the glass with PET-MAD, on its energy's gradient, 6 runs (120 atoms): 4,727 to 6,470 s each on 4 vCPUs (AMD EPYC).", "r²SCAN relaxation of the glass in our DFT code, 6 runs (120 atoms): 96 to 236 s each on 16 vCPUs (AMD EPYC, Intel Xeon).", "levels of the glass in our DFT code, once with HSE06 and twice with dielectric-dependent PBE0, 6 runs (120 atoms): 203 to 585 s each on 16 vCPUs (AMD EPYC, Intel Xeon)."]}